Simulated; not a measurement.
{"formula": "HfSb2", "space_group": "P4/nmm", "property": "electric field gradients and quadrupole couplings", "method": {"name": "r²SCAN", "program": "dft", "known_error": "In our tests on 74 crystals, 83 quadrupole couplings of various elements lay typically 10% from the measured ones, and within 25% four times in five, though small ones can be far off."}, "notes": ["The gradients are for atoms at rest. Vzz is the tensor's principal value of largest size. A coupling is the size of eQVzz/h, for the isotope's tabulated quadrupole moment Q (Stone, IAEA, INDC(NDS)-0833, 2021). A site's number counts its element's sites in the structure's order.", "Spin–orbit coupling is left out, which can move the gradients at and beside Hf and Sb. In our tests it moved some heavy elements' by next to nothing, and Bi's in Bi₂Se₃ by over half.", "The remaining notes are on the crystal's structure and ground state.", "A real form can lie above another if it is made at high pressure or temperature. DFT can also misrank two forms, as r²SCAN puts rutile above anatase, and hcp Co above bcc."], "caution": "Some of these results are doubtful; see the notes after them.", "values": {"sites": {"Hf": {"Vzz_1e21_V_per_m2": -11.7, "asymmetry": 0.0, "isotope": "177Hf", "quadrupole_coupling_size_MHz": 954, "highest_NQR_line_MHz": 204}, "Sb1": {"Vzz_1e21_V_per_m2": -26.9, "asymmetry": 0.0, "Vzz_axis": "along c", "isotope": "121Sb", "quadrupole_coupling_size_MHz": 353, "highest_NQR_line_MHz": 106}, "Sb2": {"Vzz_1e21_V_per_m2": -2.56, "asymmetry": 0.0, "Vzz_axis": "along c (towards a neighbouring Hf)", "isotope": "121Sb", "quadrupole_coupling_size_MHz": 33.6, "highest_NQR_line_MHz": 10.1}}}, "structure": {"origin_choice": 2, "cell": {"a": 4.122, "c": 8.552}, "sites": [["Hf", "2c", 0.25, 0.25, 0.2654], ["Sb", "2a", 0.75, 0.25, 0], ["Sb", "2c", 0.25, 0.25, 0.6167]], "relaxed_in": "r²SCAN", "starting_structure": "a calculated one from the Materials Project"}, "ground_state": {"method": "r²SCAN", "program": "dft", "energy_above_hull_meV_per_atom": 69, "magnetic_order": "none"}, "notes_on_the_results": {"notes": ["By Löwdin's projections, Sb1's p orbital along the axis of Vzz holds 1.33 electrons, and the two across it 1.02 each on average; Sb2's p orbital along the axis of Vzz holds 1.20 electrons, and the two across it 1.19 each on average. These counts move charge from anions to cations, so they compare only between sites with like neighbours, and to about 0.03 electron. In our tests such counts followed large changes of a gradient, but not always those of about 10%.", "At Hf, a coarser mesh of k-points may change the gradient by up to a quarter, or by 0.04 × 10²¹ V/m² where it is small.", "The remaining notes are on the crystal's structure and ground state.", "The crystal lies 69 meV per atom above another structure of this formula, a measured one (COD 1540270) in space group Pnnm."]}, "run_times": {"this_property": ["r²SCAN single point with electric field gradients (6 atoms, 2,700 k-points): 12 s on 16 vCPUs (AMD EPYC).", "r²SCAN single point with electric field gradients (6 atoms, 1,210 k-points): 22 s on 4 vCPUs (AMD EPYC).", "r²SCAN single point (6 atoms, 576 k-points): 18 s on 4 vCPUs (AMD EPYC).", "Together these used 5.9 vCPU-minutes."]}}